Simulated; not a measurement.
{"formula": "Cr4GaC2P", "space_group": "P-6m2", "property": "magnetocrystalline anisotropy and orbital moments", "method": {"name": "r²SCAN with spin–orbit coupling, in the projected form, by second variation, summed by tetrahedra", "program": "dft", "known_error": "On 20 ferromagnetic metals in our tests, given their measured structures and orders, it had the measured easy direction for 16 and the anisotropy constant within a factor of two for 10, but another order can reverse its sign. r²SCAN has no unique form for spins that can tilt. On 60 random magnets with small cells, in the DFT code but with smearing, older PAW data and coarser k-meshes, the spin–orbit part in its multicollinear form, which we trust less, differed from the projected form's by a median of 21%, and had the other sign for 6. In the projected form, second variation came within 10% of self-consistent runs for 56 of the 58 of those that had both."}, "notes": ["The anisotropy is for 0 K, and includes the dipolar energy. We haven't tested the orbital moments against measurements.", "The remaining notes are on the crystal's structure and ground state.", "r²SCAN puts the magnetic metals Cr, Fe and Co too low in energy beside many of their compounds, so one that has been made can seem unstable, most of all where that element is among its competing phases.", "r²SCAN can give a metal moments that are too large, or that the real one lacks, and can choose the wrong order."], "structure": {"cell": {"a": 3.03, "c": 11.572}, "sites": [["Cr", "2g", 0, 0, 0.3564], ["Cr", "2h", "1/3", "2/3", 0.1785], ["Ga", "1a", 0, 0, 0], ["C", "2i", "2/3", "1/3", 0.2621], ["P", "1d", "1/3", "2/3", 0.5]], "relaxed_in": "r²SCAN", "starting_structure": "a calculated one from the Open Quantum Materials Database"}, "values": {"anisotropy_constant_MJ_per_m3": 0.15, "anisotropy_energy_meV_per_magnetic_atom": 0.022, "easy_axis": "c", "direction_is_clear_of_the_k_point_error": true, "orbital_moments_μB": {"spins along c": {"Cr1": -0.023, "Cr2": -0.009, "Ga": -0.002, "P": 0.003}, "spins along a": {"Cr1": -0.014, "Cr2": -0.01, "Ga": 0.0, "P": -0.001}}}, "ground_state": {"method": "r²SCAN", "program": "dft", "energy_above_hull_meV_per_atom": 43, "magnetic_order": "ferrimagnetic"}, "notes_on_the_results": {"notes": ["In the calculated order, spins are opposed in all of the Cr1–Cr2 pairs at 2.70 Å and in none of the Cr1–Cr1 pairs at 3.03 Å. An element's sites are numbered as they come in the structure. The real crystal's pattern can be another.", "Spin–orbit coupling is added to the collinear state by second variation. In r²SCAN the spin moments within atomic spheres are Cr1 1.90, Cr2 −1.78, Ga 0.09, P −0.12 μB.", "The easy axis is c. Spins at right angles to it, along a, cost 0.0218 meV per magnetic atom more, so K = 0.152 MJ/m³, to within about 0.046 from the k-points and how they are summed.", "In meV per magnetic atom, the energy along a less that along c is made of +0.078 from spin–orbit coupling in second variation with smearing, +0.009 from removing the smearing and −0.065 from the dipolar fields between the atoms (without a sample's shape). Half the change in each element's spin–orbit energy is Cr +0.078, Ga −0.006, C +0.000, P +0.006. That splits what two elements cause together equally between them, and would add up to the first part if second order were exact.", "Orbital moments are means over a site's atoms, projected on orthogonalised (Löwdin) atomic orbitals, in second variation, and positive where parallel to the atom's spin.", "The dipolar part is summed over the spin density of the run without spin–orbit coupling. It leaves out each atom's field on itself, taking an atom to be all the points that lie nearest to it. With touching spheres as the atoms, it would be −0.062 meV per magnetic atom, in place of −0.065.", "In its projected form, r²SCAN sees the spin density only along the direction that is being tested, so a tilt of the spins away from that direction has no exchange field.", "The finest k-mesh has 4,608 points. The directions' energies are summed on it by tetrahedra, which have no smearing but converge more slowly with the k-mesh. The density, the spin and orbital moments and the elements' shares have a Gaussian smearing of 0.1 eV. The PAW data and the cutoff, of 528 eV, are the defaults of the DFT code."]}, "run_times": {"this_property": ["r²SCAN single point (8 atoms, 576 k-points, spin-polarised): 12 s on 4 vCPUs (Intel Xeon).", "NumPy and SciPy, dipolar sum over the spin density: 2 s on 4 vCPUs (Intel Xeon).", "r²SCAN single point with force-theorem magnetic anisotropy, continued from the converged state (8 atoms, 576 k-points, 4,608-point k-mesh for the non-self-consistent bands, spin-polarised): 83 s on 4 vCPUs (Intel Xeon).", "Together these used 6.5 vCPU-minutes."]}}